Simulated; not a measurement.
{"formula": "NaLi2CuBr4", "space_group": "I-42m", "property": "point defect", "of": {"defect": "Cu on Li's site"}, "method": {"name": "HSE06 supercell at one k-point, with the atoms held where r²SCAN+rVV10 left them after a search in PBEsol, and corrected for its size", "program": "VASP 6.6.1, with our DFT code for the band gap and the permittivities, and pydefect 0.10.1 for the correction"}, "notes": ["Charges from +2 to −2 were calculated, in a supercell of 48 atoms whose images lie 11.1 Å apart. There, at one mean-value k-point, away from Γ, VASP relaxed 14 defect structures with PBEsol, and then, with r²SCAN+rVV10, the best at each charge that the defect held. A relaxation stops, often at its first step in the second functional, once it is predicted to gain under 4 meV more in the first or 8 meV in the second, and that gain is counted. One that runs out of steps may have up to 50 meV left. The size correction (after Kumagai and Oba) uses a static permittivity of 4.7.", "An electron that might trap itself beside it wasn't sought.", "The remaining notes are on the crystal's structure and ground state.", "r²SCAN binds monovalent Cu in halides too weakly against divalent Cu and the metal, by 0.3 to 0.5 eV for each Cu atom in our tests against measurement. So it makes the real CuCl, CuBr and CuI unstable, and halides with less Cu too stable.", "r²SCAN+rVV10 puts Cu's and Ag's filled d levels too high, so such a compound's gap is typically 1 to 2 eV too narrow, and can close."], "caution": "Some of these results are doubtful; see the notes after them.", "values": {"stable_charges": null, "transition_levels": null}, "structure": {"cell": {"a": 6.039, "c": 11.353}, "sites": [["Na", "2a", 0, 0, 0], ["Li", "4d", 0, 0.5, 0.25], ["Cu", "2b", 0, 0, 0.5], ["Br", "8i", 0.2263, 0.2263, 0.3675]], "relaxed_in": "r²SCAN+rVV10", "starting_structure": "a calculated one from the Alexandria database"}, "ground_state": {"method": "r²SCAN+rVV10", "program": "our DFT code", "energy_above_hull_meV_per_atom": 66, "magnetic_order": "none"}, "notes_on_the_results": {"notes": ["VASP then ran HSE06 on three of the defect's structures and on the perfect cell, with the atoms held. Those are the states that were stable in r²SCAN or might become so, with any other spin that lay lowest in PBEsol but that neither of the two could hold, and the hybrid hasn't tested any other charge. The valence-band top is the perfect cell's highest level, moved by r²SCAN's step from its k-point to the true top, and the gap of 4.0 eV is HSE06's by our DFT code.", "Its levels in HSE06 aren't settled, since the study in r²SCAN, with self-interaction taken out, traps a hole on it, and the hybrid binds it less than that study does, and by under 0.6 eV if at all, on a structure from that study.", "Counting from the valence-band top, the study from r²SCAN+rVV10's energies, in the same gap, has (+1/0) at 0.86 eV.", "These further numbers aren't settled. By HSE06's own states, at +1 and 0, (+1/0) lies 0.01 eV inside the valence band, and the charge is 0 throughout the gap."], "on_the_method": {"known_error": "This sort of defect wasn't checked systematically, but donors' levels deeper than 0.1 eV were 0.3 eV from measured ones on average, and anion vacancies' 0.5 eV."}}, "run_times": {"this_property": ["Our DFT code, r²SCAN single point, 2 runs (8 atoms): 10 s (75 k-points) and 13 s (200 k-points) on 4 vCPUs (Intel Xeon).", "Our DFT code, r²SCAN single point with band energies, 3 runs (8 atoms): from 11 s (75 k-points, bands at 3 k-points) to 16 s (75 k-points, bands at 49 k-points) on 4 vCPUs (Intel Xeon), summing to 40 s.", "Our DFT code, HSE06 single point (8 atoms, 75 k-points): 33 s on 16 vCPUs (Intel Xeon).", "Our DFT code, r²SCAN DFPT Γ-point phonons, permittivity and Born charges with their ground state (8 atoms, 75 k-points, further k-points of its own for the field's response): 25 s on 16 vCPUs (Intel Xeon).", "pydefect, finite-size charge corrections, 21 runs: 2 to 3 s each on 4 vCPUs (Intel Xeon), summing to 44 s.", "Its runs, timed or not, include those on the perfect crystal, and the semilocal search for the defect's structures."]}}